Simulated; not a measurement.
{"formula": "BaNp(PO4)2", "space_group": "C2/c", "property": "magnetic ground state among collinear orders", "method": {"name": "r²SCAN+U (U = 1 eV on Np)", "program": "dft", "known_error": "Our tests don't give its error for the magnetic order of a compound of Np or Pu, and it can choose the wrong order, or give one to a crystal that really has none."}, "notes": ["The moments are spins alone, and a site's is that within a sphere whose radius is about 0.4 of its atom's shortest bond.", "The values with spin–orbit coupling rest on a further run, with no atom moved and the spins started along c. All the others leave it out.", "The moments on neptunium are the spins alone, without the orbital moment, which opposes the spin and is usually as large or larger. The real moments on neptunium, and their order, may be quite different, or they may vanish.", "With spin–orbit coupling a gap in r²SCAN+U is usually too narrow, so it needn't be nearer the real one than the gap without."], "caution": "Some of these results are doubtful; see the notes after them.", "values": {"magnetic_order": "antiferromagnetic", "kind_of_order_is_decided_in_this_method": false, "net_moment_μB_per_formula_unit": 0.0, "site_moments_μB": {"Np": [2.67, -2.67]}, "with_spin_orbit": {"sizes_of_spin_moments_μB": {"Np": 2.54}}, "without_it_on_the_same_k_points": {"sizes_of_spin_moments_μB": {"Np": 2.67}}, "list_of_orders": [{"order": "spins opposed in all of the Np–Np pairs at 5.14 Å, none at 5.40 Å and all at 6.88 Å", "energy_meV_per_magnetic_atom": -0.3}, {"order": "the ground state's order (spins opposed in all of the Np–Np pairs at 5.14 Å, none at 5.40 Å and none at 6.88 Å)", "energy_meV_per_magnetic_atom": -0.3}, {"order": "spins opposed in half of the Np–Np pairs at 5.14 Å, none at 5.40 Å and none at 6.88 Å", "energy_meV_per_magnetic_atom": -0.1}, {"order": "spins opposed in half of the Np–Np pairs at 5.14 Å, none at 5.40 Å and all at 6.88 Å", "energy_meV_per_magnetic_atom": -0.1}, {"order": "parallel spins", "energy_meV_per_magnetic_atom": 0}]}, "structure": {"cell": {"a": 12.663, "b": 5.399, "c": 9.465, "beta": 102.38}, "sites": [["Ba", "4c", 0.25, 0.25, 0], ["Np", "4e", 0, 0.1848, 0.25], ["P", "8f", 0.0876, 0.2618, 0.6106], ["O", "8f", 0.0313, 0.1857, 0.9097], ["O", "8f", 0.1089, 0.4838, 0.1845], ["O", "8f", 0.122, 0.2806, 0.4639], ["O", "8f", 0.1511, 0.0526, 0.7035]], "relaxed_in": "r²SCAN+U (U = 1 eV on Np)", "starting_structure": "a calculated one from the Materials Project"}, "ground_state": {"method": "r²SCAN+U", "program": "dft", "energy_above_hull_meV_per_atom": 0}, "notes_on_the_results": {"notes": ["By their coarse meshes of k-points, the list's energies can be several meV off.", "The lowest orders that were compared lie within 1 meV per magnetic atom of each other, so in this method the crystal would order only below about 10 K, if at all, unless other pairs of spins couple more strongly.", "The magnetic order is undecided, since the lowest states are too close to rank with confidence. One of them has a net moment of 3.0 μB per formula unit, and the values are for another. Spins are opposed in all of the Np–Np pairs at 5.14 Å and in none at 5.40 Å. The spins form alternating (001) layers, 4.6 Å apart.", "This is the lowest state found from 11 collinear starts. The list's distances and energies, per Np, are from rougher runs with fewer k-points, on the structure relaxed from parallel spins. With the full k-points, and relaxed only where that promised a gain, this state lies 0.3 meV per Np below parallel spins. Relaxing this order promised next to no gain, so its structure is the one to which the parallel start relaxed. The gap depends on the order: in r²SCAN+U and on the same k-points, another state, with a net moment of 3.0 μB per formula unit, has a gap that is 0.12 eV narrower. The list leaves out further states, from +0.1 up.", "The electrons with a U may settle in several states, and this is the lowest that a search found in this cell."]}}